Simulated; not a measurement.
{"formula": "TiO2", "space_group": "Pbca", "property": "point defect", "of": {"defect": "interstitial O"}, "method": {"name": "r²SCAN supercell at one k-point, searched from several starting structures in PBEsol, relaxed in VASP, given its energies by single points in our DFT code, corrected for its size, and set against HSE06's band edges", "program": "VASP 6.6.1 for the supercells' structures, with our DFT code for their energies, our DFT code for the band edges and the permittivity, and pydefect 0.10.1 for the correction", "known_error": "This sort of defect wasn't checked systematically, but donors' levels deeper than 0.1 eV were 0.4 eV from measured ones on average, and anion vacancies' 0.6 eV; formation energies were 0.5 eV off for Schottky and Frenkel pairs, nearly all in halides, and a like calculation of neutral oxygen vacancies was 0.8 eV off. All those tests but the oxygen vacancies' had VASP's energies for the supercells, and not our DFT code's. The cells weren't relaxed again in our DFT code, which would usually change the energies only slightly."}, "notes": ["Charges from +4 to −2 were calculated, in a supercell of 96 atoms whose images lie 10.7 Å apart. There, at one mean-value k-point, away from Γ, VASP relaxed 28 defect structures with PBEsol, and then, with r²SCAN, the best at each charge that the defect held. A relaxation stops, often at its first step in the second functional, once it is predicted to gain under 4 meV more in the first or 8 meV in the second, and that gain is counted. One that runs out of steps may have up to 50 meV left. The size correction (after Kumagai and Oba) uses a static permittivity of 51 to 78 by axis.", "The remaining notes are on the crystal's structure and ground state.", "The gap in r²SCAN is typically 20 to 30% too narrow, by our tests."], "caution": "Some of these results are doubtful; see the notes after them.", "values": {"host_band_gap_eV": 3.87, "stable_charges": [4, 3, 2, 0, -2], "further_charges_may_be_stable": true, "transition_levels": [{"charges": "+4/+3", "above_valence_band_eV": 0.45, "below_conduction_band_eV": 3.42}, {"charges": "+3/+2", "above_valence_band_eV": 0.95, "below_conduction_band_eV": 2.92}, {"charges": "+2/0", "above_valence_band_eV": 1.15, "below_conduction_band_eV": 2.72}, {"charges": "0/-2", "above_valence_band_eV": 2.53, "below_conduction_band_eV": 1.34}], "formation_energy_with_fermi_level_at_valence_band_top_eV": {"+4": -0.85, "+3": -0.4, "+2": 0.55, "+1": 1.76, "0": 2.85, "-1": 6.32, "-2": 7.91}, "formation_energy_with_fermi_level_in_mid_gap_eV": 2.85, "growth_for_these_energies": {"favours_the_defect": "most", "chemical_potentials_from_elements_at_0_K_eV": {"O": -1.1}, "in_equilibrium_with": ["O₂ gas at 1000 K and 1 bar"]}, "opposite_growth": {"chemical_potentials_from_elements_at_0_K_eV": {"O": -3.92}, "in_equilibrium_with": ["solid Ti₆O₁₁ from the Materials Project"], "adds_to_formation_energy_eV": 2.82}, "unpaired_electrons": {"+4": 0, "+3": 1, "+2": 0, "0": 0, "-2": 0}}, "structure": {"cell": {"a": 5.135, "b": 9.189, "c": 5.454}, "sites": [["Ti", "8c", 0.1382, 0.129, 0.0944], ["O", "8c", 0.0353, 0.7302, 0.11], ["O", "8c", 0.1829, 0.5103, 0.3511]], "relaxed_in": "r²SCAN", "starting_structure": "a measured one from the Crystallography Open Database"}, "ground_state": {"method": "r²SCAN", "program": "our DFT code", "energy_above_hull_meV_per_atom": 0, "magnetic_order": "none"}, "notes_on_the_results": {"notes": ["Aligned by the mean electrostatic potential, HSE06's valence-band top lies 0.63 eV below r²SCAN's, and its conduction-band bottom 0.51 eV above r²SCAN's, whose gap is 2.72 eV with the supercell's settings. Unless it is said below, a deep level stays put while those edges move, so its depth changes by that edge's shift.", "The formation energies and levels are from single points in our DFT code with r²SCAN, at the same k-point, on the structures that VASP relaxed: the perfect cell's and the defect's at charges of +4, +3, +2, +1, 0, −1 and −2. The elements' energies are our DFT code's too, as the chemical potentials are. The structures, the spins, the orbitals that decide which states count and the relaxation that follows a capture are VASP's. So are r²SCAN's own gap and band edges above.", "The level (+2/0) takes more than one electron at once, but there the charge +1 lies 0.06 eV higher, so near that a negative U isn't shown. The level (0/−2) takes more than one electron at once (negative U), and there the charge −1 lies 0.94 eV higher.", "At a charge of −2, it has 3 Ti at 1.94 to 2.02 Å and 3 O at 2.16 to 2.21 Å. At a charge of 0, it has 1 O at 1.48 Å. At a charge of +2, it has 2 O at 1.48 Å. At a charge of +3, with one unpaired electron and 69% of the atoms' spin on three O, it has 2 O at 1.38 Å. At a charge of +4, it has 2 O at 1.38 Å.", "From its element at 0 K, whatever else that would form, it costs 1.10 eV less.", "At a charge of +2 the defect can capture an electron from the conduction-band bottom, which frees 2.66 eV. Its luminescence isn't settled, since with the atoms held the charge of +1 didn't stay on the defect, so these numbers are only for information. The atoms then move, by 4.6 amu^½ Å in mass-weighted distance, and give 2.32 eV to phonons, so the emission peaks at 0.34 eV. Of that relaxation, 0.17 eV is the correction for the cell's size, mostly for the ions' polarisation beyond it. The motion and its forces are only those within the cell. By the forces that set off that motion, the phonons' mean energy is 6 meV, and so the Huang–Rhys factor is 368. That makes the band 0.29 eV wide at half its height in the cold, and 0.82 eV at 300 K. The two states' parabolas cross 0.01 eV up, which is the classical barrier to capture without light. Any error in HSE06's gap passes into these energies. This capture is at the level (+2/+1), 1.21 eV above the valence-band top and 2.66 eV below the conduction-band bottom. That isn't among the levels above, since the state at a charge of +1 misses being stable by 0.06 eV where it comes nearest. In that state, with one unpaired electron and 82% of the atoms' spin on three O, it has 1 O at 1.38 Å.", "Not every starting structure settled in the search for a distortion that traps a hole at a charge of −2, so a lower state at a charge of −1 may have been missed.", "These further numbers aren't settled. At a charge of −1 the search for a trapped hole found one that is bound by 1.83 eV, but without the hole that structure relaxes in PBEsol to 0.31 eV below the counted one at −2. The distortion that traps the hole costs 0.75 eV, so that its light would peak at 1.28 eV.", "O₂ is taken as no richer than at 1000 K and 1 bar, and all else is at 0 K. With the Fermi level less than 0.21 eV above the valence-band top its energy is below zero, so it would form until it had pushed the Fermi level back.", "The level (+4/+3) lies inside r²SCAN's own valence band, and would leave the gap if it moved with that edge to HSE06's. Each charge's spin was chosen in PBEsol, at a k-point that splits degenerate levels, so a higher one may be the true one. Only its likeliest places were calculated, so a lower one may have been missed. Only the nearest neighbours are listed, so longer bonds may be left out. In such a compound of Ti, HSE06's gap may be too wide as well as too narrow, and the levels' depths err with it. The edges' error also passes into the formation energies of charged states, and of those with a shallow or localised carrier.", "Another form of this crystal is 5 meV per atom lower, so this one may be unstable to a distortion that this supercell can't hold."]}, "run_times": {"this_property": ["Our DFT code, r²SCAN single point, 9 runs: from 10 s (24 atoms, 36 k-points) to 66 s (97 atoms, 1 k-point, spin-polarised, charged cell) on 4 vCPUs, summing to 6.8 min.", "Our DFT code, HSE06 single point with band energies (24 atoms, 54 k-points, bands at 1 k-point): 77 s on 16 vCPUs (AMD EPYC).", "Our DFT code, r²SCAN single point with band energies (24 atoms, 72 k-points, bands at 4 k-points): 15 s on 4 vCPUs (AMD EPYC).", "Our DFT code, r²SCAN DFPT Γ-point phonons, permittivity and Born charges with their ground state (24 atoms, 72 k-points, further k-points of its own for the field's response): 79 s on 16 vCPUs (AMD EPYC).", "pydefect, finite-size charge corrections, 37 runs: 1 to 7 s each on 4 vCPUs, summing to 95 s.", "Its runs, timed or not, include those on the perfect crystal, and any on an element, but not those behind its hull of competing phases."]}}